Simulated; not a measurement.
{"material": "amorphous Zr₃₇La₃₁Al₂₅Si₇ oxide", "nominal_atomic_percent": {"Al": 9.19, "La": 11.4, "O": 63.24, "Si": 2.57, "Zr": 13.6}, "how_its_cells_were_made": "The learned potential PET-MAD-S 1.6 cooled 6 melts of about 99 atoms (starting temperature 3900 to 4300 K) at 86 to 96 K/ps, with its pressure corrected to DFT's, to 45% of their starting temperature, and then to 300 K in a few ps. VASP, in r²SCAN+rVV10 without spin, then relaxed each glass's atoms and volume at 0 K. Springs kept the hot anions from pairing. So fast a quench leaves more disorder than a real glass has, and the composition may really crystallise or unmix.", "cell": "Number 1 of 6. One cell's values scatter about the glass's.", "atoms_in_the_cell": {"Al": 9, "La": 11, "O": 62, "Si": 3, "Zr": 13}, "structure": {"method": "A learned potential's quench, last relaxed in r²SCAN+rVV10 by our DFT code.", "cubic_cell_side_angstrom": 11.062, "positions_angstrom": {"Al": [[6.44, 3.89, 7.25], [6.49, 6.94, 7.04], [7.21, 4.41, 4.03], [4.37, 1.46, 6.59], [7.52, 2.05, 5.15], [7.36, 9.47, 1.99], [5.35, 0.19, 9.23], [7.87, 1.44, 2.34], [3.57, 6.24, 6.69]], "La": [[2.02, 8.31, 4.39], [3.21, 3.08, 9.05], [10.96, 3.12, 3.02], [7.83, 5.23, 9.95], [3.6, 8.89, 1.06], [0.42, 5.07, 6.38], [2.71, 9.55, 7.98], [5.43, 5.81, 1.43], [3.7, 3.67, 3.91], [0.27, 1.17, 7.46], [7.13, 10.3, 6.66]], "O": [[8.14, 5.53, 3.09], [6.81, 7.86, 2.59], [9.95, 7.27, 4.21], [3.54, 5.68, 8.41], [0.6, 1.97, 5.15], [1.73, 5.25, 10.27], [7.61, 2.76, 3.49], [7.84, 9.67, 0.24], [8.8, 0.93, 5.55], [5.52, 10.02, 1.94], [7.49, 3.11, 8.39], [2.67, 7.91, 9.79], [0.75, 3.49, 0.83], [9.16, 3.27, 10.54], [3.35, 6.51, 0.93], [6.28, 4.02, 0.15], [10.1, 4.74, 4.52], [7.63, 7.25, 5.68], [2.73, 1.5, 7.57], [1.59, 10.36, 6.01], [9.16, 9.36, 5.56], [9.6, 1.25, 2.67], [1.82, 4.78, 3.15], [1.16, 6.68, 8.15], [3.33, 1.67, 0.05], [7.21, 1.55, 0.76], [3.64, 1.37, 4.95], [2.95, 7.88, 6.49], [6.74, 5.49, 7.91], [7.28, 3.75, 5.7], [5.74, 9.42, 4.94], [6.41, 7.03, 10.68], [7.44, 10.98, 3.21], [5.17, 6.47, 6.02], [10.09, 5.72, 9.57], [7.1, 10.93, 9.06], [0.32, 3.56, 8.0], [1.82, 10.28, 0.85], [1.3, 7.76, 2.09], [2.63, 5.11, 5.77], [3.23, 10.2, 3.51], [0.07, 9.71, 8.62], [9.43, 0.92, 9.0], [10.57, 0.0, 0.41], [4.04, 3.9, 1.6], [4.86, 3.11, 7.13], [10.56, 5.67, 2.05], [10.55, 8.38, 10.84], [3.99, 7.51, 3.39], [10.03, 7.13, 6.82], [6.07, 1.13, 5.55], [6.18, 8.41, 7.88], [1.01, 1.97, 9.79], [8.62, 8.49, 8.97], [9.22, 9.36, 2.46], [1.71, 1.64, 2.61], [5.64, 5.1, 3.75], [4.8, 0.0, 7.57], [4.84, 9.81, 10.07], [5.48, 1.82, 9.79], [0.4, 10.2, 3.51], [5.19, 1.75, 2.72]], "Si": [[9.19, 7.74, 5.59], [2.35, 6.43, 9.26], [9.68, 5.87, 3.38]], "Zr": [[5.11, 11.02, 3.67], [5.73, 7.54, 4.22], [7.77, 1.86, 9.84], [1.85, 0.54, 4.39], [1.61, 5.68, 1.44], [1.46, 1.22, 0.59], [6.67, 8.77, 9.87], [9.57, 10.22, 9.98], [10.5, 7.62, 8.88], [0.05, 9.28, 1.49], [9.54, 10.72, 3.96], [11.0, 3.82, 10.04], [5.14, 2.41, 0.82]]}}, "density": {"method": "The volume that VASP's r²SCAN+rVV10 gave after the learned potential's quench.", "known_error": "It was 4% from the measured density (root mean square) in 45 oxide glasses and dense films.", "g_per_cm3": 4.95}, "thermal_conductivity": {"method": "Calculated by the harmonic theory of Allen and Feldman, in r²SCAN+rVV10 without spin, by our plane-wave PAW DFT code. That relaxed the cell's atoms again at its volume, to 0.003 eV/Å, and found its force constants by perturbation theory, at 500 eV and Γ. They were interpolated to 4×4×4 wavevectors, with the long-ranged forces of the Born charges. A mode's diffusivity sums its couplings to the others by the heat flux, and we gave that sum's delta function a Gaussian's standard deviation of 1.1 meV, which is four spacings of the lower half of the modes. The modes have Bose–Einstein statistics, and the structure is frozen at every temperature. Anharmonicity, the long free paths of sound waves, any electrons' heat and a film's interfaces are left out.", "known_error": "It usually reads low, and it failed its check on films. For about 55 bulk oxide glasses at room temperature, it gave a median 0.8 of the measured value, and 0.65 to 1.1 for eight in ten. About a quarter of those were measured as diffusivities, which we multiplied by our own heat capacities. For 19 oxide and nitride films the median was 0.8 too, but that range was 0.5 to 1.6, and it predicted the changes between one laboratory's films no better than assuming none. In–Zn and In–Ga–Zn oxides read 0.45 to 0.75, and no oxide of Hf or Zr could be checked. Other temperatures are nearly unchecked, and the cold values can be much lower still, as Si₃N₄'s was at 100 K.", "at_300_k_w_per_m_k": 0.799, "along_x_y_and_z_at_300_k_w_per_m_k": [0.776, 0.852, 0.769], "by_temperature_w_per_m_k": {"100 K": 0.4, "150 K": 0.554, "200 K": 0.665, "250 K": 0.744, "300 K": 0.799, "400 K": 0.868, "500 K": 0.906, "600 K": 0.929}}, "dielectric_response": {"method": "Perturbation theory in r²SCAN+rVV10 by our DFT code, on a shifted 2×2×2 mesh, with the ions' part from the harmonic modes at Γ. One soft mode can dominate that part in a cell.", "known_error": "These weren't themselves checked against measurements. In 356 oxide cells both constants were a median 2% above those of a method in VASP, whose static constant erred by about 25% against measured oxides. That one was 1.6 to 1.8 times too high for five of nine films with much La or Zr, and only 0.4 to 0.6 of the four highest measured constants, those of Nb₂O₅, SrTa₂O₆, LaLuO₃ and a bismuth borate.", "electronic_dielectric_constant": 3.82, "static_dielectric_constant": 17.5, "mean_born_charges_e": {"Al": 2.82, "La": 4.08, "O": -2.31, "Si": 3.33, "Zr": 4.86}}, "run_times": ["r²SCAN+rVV10 relaxation, perturbation theory with a field and Allen–Feldman sums in our DFT code (98 atoms): 493 s on 16 vCPUs (AMD EPYC)."]}